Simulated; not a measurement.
{"formula": "BaRu2O6", "space_group": "P-31m", "property": "surface energy and band edges", "of": {"face": "(1 1 -2 0)", "termination": "2 O, with O at 0.41 Å beneath it as cut"}, "method": {"name": "r²SCAN on a slab, with HSE06 for the band edges that are marked so", "program": "dft", "known_error": "Magnets with a gap are untested, and on ten faces of other crystals ionisation energies were on average 0.8 eV too low in r²SCAN and 0.4 eV off in HSE06, and up to 1.7 and 1.1 too low."}, "notes": ["The slab was started in the crystal's magnetic order, and no other was tried at the face.", "The band edges are the crystal's own, and leave out the face's states in the gap.", "The moments are sizes, for each element's outermost atoms, however deep those lie. Each is within a sphere whose radius is about 0.4 of its atom's shortest bond, so a change in that bond at the face changes the value by that alone.", "The cut breaks 7.8 Ru–O (1.94 Å) and 3.9 Ba–O (2.68 Å) bonds per nm², for the two new faces together.", "The slab's atoms weren't shaken in DFT, so any distortion that orders the orbitals at the face may have been missed. In our tests with a U on six faces whose ions have a choice of orbitals, shaking lowered two surface energies, by 12 and 23%.", "The slab is bare and stoichiometric. A learned potential (PET-OMat) chose its cut and starting positions, from which r²SCAN relaxed it, with its middle held. A reconstruction may have been missed.", "The remaining notes are on the crystal's structure and ground state.", "r²SCAN can choose the wrong magnetic order, or give one to a crystal that really has none."], "caution": "Some of these results are doubtful; see the notes after them.", "structure": {"cell": {"a": 5.248, "c": 5.636}, "sites": [["Ba", "1a", 0, 0, 0], ["Ru", "2d", "1/3", "2/3", 0.5], ["O", "6k", 0.385, 0, 0.3123]], "relaxed_in": "r²SCAN", "starting_structure": "a calculated one from the Open Quantum Materials Database", "slab": {"atoms": 54, "thickness_A": 15.7, "surface_cell": {"a": 5.64, "b": 9.09, "gamma": 90.0}}}, "values": {"surface_energy_J_per_m2": 0.89, "ionisation_energy_eV": 5.5, "electron_affinity_eV": 4.58, "ionisation_energy_hse06_eV": 6.25, "electron_affinity_hse06_eV": 4.06, "gap_at_face_eV": 0.37, "filled_surface_states_above_valence_top_eV": 0.4, "empty_surface_states_below_conduction_bottom_eV": 0.15, "tensile_surface_stress_averaged_over_directions_N_per_m": 0.4, "outer_atoms_move_out_from_slab_middle_A": {"O": {"least": 0.1, "greatest": 0.26}}, "moment_within_spheres_of_topmost_atoms_μB": {"Ru": {"least": 0.01, "greatest": 0.33}}, "their_moment_within_spheres_in_the_crystal_μB": {"Ru": 1.38}}, "ground_state": {"method": "r²SCAN", "program": "dft", "energy_above_hull_meV_per_atom": 0, "magnetic_order": "antiferromagnetic"}, "notes_on_the_results": {"notes": ["The surface stress isn't converged with thickness: a thinner slab gives 0.0 N/m.", "The remaining notes are on the crystal's structure and ground state.", "Without a U, the gap in r²SCAN of a compound with moments on an open d shell can be several times too narrow.", "The ground state leaves out spin–orbit coupling, which is strong on Ru, and can change or remove the moments, and with them the order and any gap."]}, "run_times": {"this_property": ["The learned potential PET-OMat, first guess at the structure, which DFT may not use (9 atoms): 11 s on 4 vCPUs (AMD EPYC).", "The learned potential PET-OMat, screening and relaxations of candidate slabs, 3 runs (at most 96 atoms): from 68 s (1 face) to 9.8 min (13 faces) on 16 vCPUs (AMD EPYC), summing to 13 min.", "r²SCAN relaxation in a fixed cell, 6 runs (spin-polarised, cell with vacuum): from 56 s (36 atoms, 15 k-points, 5 steps) to 2.1 min (36 atoms, 12 k-points, 10 steps) on 16 vCPUs (AMD EPYC), summing to 9.3 min.", "r²SCAN single point, 10 runs (spin-polarised): from 24 s (27 atoms, 12 k-points, cell with vacuum) to 91 s (45 atoms, 24 k-points, cell with vacuum) on 16 vCPUs (AMD EPYC), summing to 9.6 min.", "r²SCAN single point, 2 runs (9 atoms, spin-polarised): 61 s (240 k-points) and 69 s (260 k-points) on 4 vCPUs (Intel Xeon).", "r²SCAN single point with band energies, 3 runs (spin-polarised, cell with vacuum): from 2.3 min (54 atoms, 20 k-points, bands at 18 k-points) to 2.9 min (45 atoms, 24 k-points, bands at 29 k-points) on 16 vCPUs (AMD EPYC), summing to 7.7 min.", "r²SCAN single point with band energies, 2 runs (9 atoms, bands at 1 k-point, spin-polarised): 13 s (4×4×4 k-mesh) and 18 s (180 k-points) on 4 vCPUs (Intel Xeon).", "HSE06 single point with band energies (9 atoms, 4×4×4 k-mesh, bands at 3 k-points, spin-polarised): 31 s on 16 vCPUs (AMD EPYC).", "HSE06 single point, 3 runs (spin-polarised, cell with vacuum): from 25 min (27 atoms, 12 k-points) to 36 min (36 atoms, 8 k-points) on 16 vCPUs (AMD EPYC), summing to 90 min.", "Together these used 35 vCPU-hours.", "These runs were for 3 cuts of its faces together."]}}